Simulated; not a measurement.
{"formula": "SrAu2Si2", "space_group": "I4/mmm", "property": "Seebeck coefficient against doping and temperature", "of": {"carriers": "holes"}, "method": {"name": "Boltzmann equation at a constant relaxation time, on HSE06's bands with spin–orbit coupling, as our own script fitted them to its levels and r²SCAN's", "program": "The DFT code and BoltzTraP2 26.3.1", "known_error": "In our tests on five undoped semimetals at 300 K, it had the wrong sign in two, and missed the measured coefficients by 8 to 79 μV/K, while it gave another, Fe₂VAl, a false gap of about 1 eV. In later tests with the DFT code on ScAs and WSi₂, whose bands overlap by over 1 eV, it had the right signs, and missed their small coefficients by up to 7 μV/K. Our only test on a doped crystal whose bands overlap by over 0.1 eV in r²SCAN was Cu₃SbSe₄, which is really a semiconductor, and there it missed measured coefficients by up to 370 μV/K."}, "notes": ["Each mass is that of one parabolic band with as many holes and the same conductivity or Seebeck coefficient. Those are of the holes alone, and count the undoped crystal's own among them. The Seebeck mass is null where no such band was found.", "The values without an axis are for grains of all orientations side by side.", "While one sign of carrier conducts, the coefficient depends on how the relaxation time changes with energy, and not on its length. The second set of values has scattering in proportion to the density of states, which in doped crystals missed measurements by more, nearly always falling short, and sometimes had the wrong sign. Among undoped semimetals it had the measured sign in CoSi, NbP, NbAs, TaAs and ScAs, but on r²SCAN's bands not in Fe₂VAl.", "Doping only moves the Fermi level in the static crystal's bands, which is crude at 10²¹ per cm³. Phonon drag and polarons are left out, and whether the crystal can be so doped or so heated isn't calculated."], "caution": "Some of these results are doubtful; see the notes after them.", "values": {"seebeck_coefficient_microvolt_per_K": null}, "structure": {"cell": {"a": 4.429, "c": 10.126}, "sites": [["Sr", "2a", 0, 0, 0], ["Au", "4d", 0, 0.5, 0.25], ["Si", "4e", 0, 0, 0.3829]], "relaxed_in": "r²SCAN", "starting_structure": "a calculated one from the Materials Project"}, "ground_state": {"method": "r²SCAN", "program": "dft", "energy_above_hull_meV_per_atom": 7, "magnetic_order": "none"}, "notes_on_the_results": {"notes": ["The interpolation misses further points by about 19 meV, which is more than our check allows. So the figures are only a guide, and aren't counted as this crystal's values.", "The bands are r²SCAN's, corrected by a fit to HSE06's own levels at 97 k-points. Near the edges the fit misses a point that is left out of it by about 19 meV, on average.", "The bands have an overlap of 3.52 eV, against an overlap of 3.15 eV in r²SCAN with spin–orbit coupling. A narrow gap or an overlap can change much with the method, and these results with it.", "Within 0.3 eV of their top, the valence bands have maxima at a point near k = (0.16, 0.16, 0.85) (8 valleys). Here k is in the reciprocal axes of the conventional cell. Valleys with a barrier of under 15 meV between them count as one.", "BoltzTraP2 interpolated the bands from 788 k-points that symmetry leaves distinct, and misses further points in and around the overlap by about 19 meV.", "If the real crystal has a gap, even HSE06 may leave it too narrow or closed, since the structure was relaxed without one, which can move the bonds that set it.", "The undoped crystal's own electrons and holes change the coefficient by 10 μV/K or more up to 10²¹ per cm³ at 300 K, up to 10²¹ at 600 K and up to 10²¹ at 900 K, and the second set's often at heavier doping and lower temperature too. Those values, of which some even have their sign reversed, hang on the overlap, and on giving electrons and holes the same relaxation time.", "The undoped values hang on the overlap, and the coefficient above all on the assumption that electrons and holes have the same relaxation time.", "No doping that was calculated gives the coefficient the carriers' own sign, so they have no power factor.", "The remaining notes are on the crystal's structure and ground state.", "Learned potentials relaxed some other structures of this formula and put them higher, and DFT didn't calculate them, so one may still be lower."]}, "run_times": {"this_property": ["r²SCAN+SOC single point with band energies, 10 runs (5 atoms, 512 k-points): from 7 s (bands at 12 k-points) to 23 s (bands at 130 k-points) on 16 vCPUs (AMD EPYC), summing to 2.2 min.", "r²SCAN+SOC single point with band energies (5 atoms, 512 k-points, bands at 4 k-points): 20 s on 4 vCPUs (AMD EPYC).", "Gaussian-process model of a hybrid's correction to the bands, 5 runs: 1 to 2 s each on 4 vCPUs (AMD EPYC), summing to 9 s.", "HSE06+SOC single point with band energies, 4 runs (5 atoms, 75 k-points, light settings): from 3.5 min (bands at 20 k-points) to 4.7 min (bands at 25 k-points) on 16 vCPUs (AMD EPYC), summing to 17 min.", "BoltzTraP2, band interpolation and Boltzmann transport (5 atoms, 7 bands, 788 irreducible k-points): 30 s on 4 vCPUs (AMD EPYC).", "BoltzTraP2, band interpolation and search for valleys (5 atoms, 7 bands, 788 irreducible k-points): 29 s on 4 vCPUs (AMD EPYC).", "Together these used 5.2 vCPU-hours."]}}